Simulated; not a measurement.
{"formula": "LaBiS3", "space_group": "P2_1/m", "property": "lattice thermal conductivity", "of": {"temperature_K": 300}, "method": {"name": "the phonons' Boltzmann equation with three-phonon, four-phonon and isotope scattering, and wave-like tunnelling between branches, on forces from r²SCAN+rVV10", "program": "The DFT code, phono3py 4.13 and FourPhonon 1.3, with our own scripts for the force constants", "known_error": "In our test of r²SCAN near 300 K on 44 crystals that are bonded in three dimensions, it lay typically 13% above single crystals' measured values and 50% above polycrystals', and one in ten was off by a factor of 2."}, "notes": ["The crystal is taken as perfectly ordered, and any mixing of its elements on one kind of site, as in a solid solution, would usually lower the conductivity, and greatly if their masses differ widely.", "The conductivity is a mean over directions, for the perfect lattice as it is at 0 K, whether or not that survives to this temperature.", "The force constants were fitted to the forces in 142 randomly displaced supercells, with Born charges found by perturbation theory with r²SCAN.", "The strongest bonds set the cubic forces' share, which says little of a loosely held atom.", "The carriers' medians are weighted by the heat that each mode carries, and that of the free path needn't be the product of the other two. These medians follow whichever modes still carry the heat, so more scattering can raise them.", "Branches are counted from the lowest at each wavevector.", "The phonons' mesh has 945 wavevectors, and a listed mode's share of the heat is that of all its equivalent wavevectors together. The modes nearest Γ also stand for the longer waves that the mesh misses, so their shares, and those of the lowest frequencies, depend on the mesh.", "Tunnelling between branches is in the conductivity, and is left out of the shares of the heat and of the medians.", "Wavevectors q are in the reciprocal axes of the conventional cell.", "The vibrations are calculated without spin–orbit coupling, which can shift them with such heavy atoms.", "The remaining notes are on the crystal's structure and ground state.", "Without spin–orbit coupling, the gap in r²SCAN+rVV10 of a compound of Pb, Bi or Po can be far wider than the real one, as it is in PbTe and Bi₂Te₃.", "With spin–orbit coupling a gap in r²SCAN+rVV10 is usually too narrow, so it needn't be nearer the real one than the gap without."], "caution": "Some of these results are doubtful; see the notes after them.", "structure": {"cell": {"a": 7.97, "b": 4.048, "c": 8.064, "beta": 93.27}, "sites": [["La", "2e", 0.1256, 0.25, 0.2798], ["Bi", "2e", 0.6529, 0.25, 0.1694], ["S", "2e", 0.1205, 0.25, 0.8942], ["S", "2e", 0.6108, 0.25, 0.8223], ["S", "2e", 0.8198, 0.25, 0.4729]], "relaxed_in": "r²SCAN+rVV10", "starting_structure": "a calculated one from the Alexandria database"}, "values": {"conductivity_W_per_m_K": 2.0, "conductivity_by_axis_W_per_m_K": {"a": 1.4, "b": 2.7, "c": 1.9}, "isotopically_pure_conductivity_W_per_m_K": 2.0, "conductivity_in_100_nm_grains_W_per_m_K": 1.5, "conductivity_by_axis_within_one_100_nm_grain_W_per_m_K": {"a": 1.0, "b": 2.1, "c": 1.4}, "frequency_below_which_heat_is_carried_in_100_nm_grains_cm-1": {"50%": 52, "90%": 150}, "percent_of_heat_by_the_lowest_three_branches_in_100_nm_grains": 50, "lattice_thermal_diffusivity_mm2_per_s": 1.3, "isochoric_heat_capacity_MJ_per_m3_K": 1.51, "heat_carriers": {"median_free_path_nm": 19, "median_speed_km_per_s": 1.9, "median_lifetime_ps": 9.8, "percent_of_heat_capacity_that_carries_half_the_heat": 1.2}, "frequency_below_which_heat_is_carried_cm-1": {"50%": 38, "90%": 131}, "percent_of_heat_by_frequency_cm-1": {"0 to 20": 18, "20 to 40": 34, "40 to 60": 15, "60 to 80": 10, "80 to 100": 9, "100 to 120": 2, "120 to 140": 3, "140 to 160": 2, "160 to 180": 1, "180 to 200": 1, "over 200": 4}, "percent_of_heat_by_branch": {"1": 23, "2": 20, "3": 19, "4": 5, "5": 3, "6": 4, "7 to 30": 26}, "modes_that_carry_the_most_heat": [{"branch": 3, "at": "q = (0, 0, 1/7)", "equivalent_wavevectors": 2, "frequency_cm-1": 26, "speed_km_per_s": 4.2, "lifetime_ps": 39, "percent_of_heat": 2.7}, {"branch": 3, "at": "q = (0, 1/15, 0)", "equivalent_wavevectors": 2, "frequency_cm-1": 25, "speed_km_per_s": 4.4, "lifetime_ps": 34, "percent_of_heat": 2.5}, {"branch": 3, "at": "q = (1/9, 0, 0)", "equivalent_wavevectors": 2, "frequency_cm-1": 19, "speed_km_per_s": 4.0, "lifetime_ps": 49, "percent_of_heat": 2.3}, {"branch": 2, "at": "q = (1/9, 1/15, 0)", "equivalent_wavevectors": 4, "frequency_cm-1": 16, "speed_km_per_s": 2.3, "lifetime_ps": 70, "percent_of_heat": 2.1}, {"branch": 1, "at": "q = (1/9, 1/15, 0)", "equivalent_wavevectors": 4, "frequency_cm-1": 13, "speed_km_per_s": 2.0, "lifetime_ps": 84, "percent_of_heat": 2.0}, {"branch": 3, "at": "q = (0, 1/15, 1/7)", "equivalent_wavevectors": 4, "frequency_cm-1": 34, "speed_km_per_s": 3.8, "lifetime_ps": 22, "percent_of_heat": 2.0}, {"branch": 2, "at": "q = (0, 0, 1/7)", "equivalent_wavevectors": 2, "frequency_cm-1": 13, "speed_km_per_s": 2.0, "lifetime_ps": 120, "percent_of_heat": 2.0}, {"branch": 1, "at": "q = (0, 1/15, 0)", "equivalent_wavevectors": 2, "frequency_cm-1": 12, "speed_km_per_s": 2.1, "lifetime_ps": 120, "percent_of_heat": 1.9}], "heat_capacity_weighted_anharmonic_linewidth_percent_of_frequency": 3.5, "cubic_forces_at_classical_thermal_displacements_percent_of_harmonic": 19, "four_phonon_percent_of_heat_carrying_phonons_scattering": 8, "tunnelling_percent_of_conductivity": 12}, "ground_state": {"method": "r²SCAN+rVV10", "program": "dft", "energy_above_hull_meV_per_atom": 45, "magnetic_order": "none"}, "notes_on_the_results": {"notes": ["The conductivity would be 8% higher without four-phonon scattering, and 1% lower in the relaxation-time approximation.", "Our own correction for the longest sound waves, which phono3py's mesh samples poorly, gives 11% of the conductivity.", "The grains' walls are taken to scatter every phonon. The conductivity in grains includes 0.23 W/(m K) of tunnelling, which was calculated again with the walls' scattering added to the modes' widths. The values by axis within one grain include tunnelling.", "Tunnelling isn't calculated again for the mean values without four-phonon scattering and with one isotope of each element, but is held at 0.23 W/(m K).", "By the fitted force constants, the lowest optical mode at Γ is 42 cm⁻¹, moving the atoms mostly along b, with 99% of its kinetic energy on Bi; and the lowest mode of the waves that double the cell, at q = (0, 0, 1/2), is 30 cm⁻¹, moving the atoms mostly along b, with 88% of its kinetic energy on Bi. Under 40 cm⁻¹ the fit can be off by tens of cm⁻¹, and can hide a weak instability. A mode can be low because its atoms are heavy, so these shares needn't show which atom is held most loosely.", "A separate calculation of its harmonic spectrum, by frozen waves, found no imaginary mode at its own wavevectors.", "The remaining notes are on the crystal's structure and ground state.", "The crystal lies 45 meV per atom above another structure of this formula, one built by analogy with a form of LaTmS₃, in space group P2_1/m too but with its atoms arranged differently."]}, "run_times": {"this_property": ["Drawing of randomly displaced supercells: 2 s on 4 vCPUs (AMD EPYC).", "r²SCAN+rVV10 single point, 140 runs: from 4 s (30 atoms, 2×2×2 k-mesh) to 27 s (50 atoms, 12 k-points) on 16 vCPUs (AMD EPYC), summing to 27 min.", "r²SCAN+rVV10 single point, 6 runs (40 atoms, 4 k-points): 19 to 24 s each on 4 vCPUs (AMD EPYC), summing to 2.2 min.", "r²SCAN DFPT permittivity and Born charges with their ground state (10 atoms, 72 k-points, further k-points of its own for the field's response): 31 s on 16 vCPUs (AMD EPYC).", "phono3py and FourPhonon, phonon Boltzmann transport with three-phonon scattering and randomly sampled four-phonon processes, after a fit of force constants to given forces (10 atoms, 945 three-phonon q-points): 5.2 min on 16 vCPUs (AMD EPYC).", "Together these used 8.9 vCPU-hours."]}}